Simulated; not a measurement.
{"formula": "PdS", "space_group": "P4_2/m", "property": "point defect", "of": {"defect": "interstitial S"}, "method": {"name": "HSE06 supercell at one k-point, with the atoms held where r²SCAN left them after a search in PBEsol, and corrected for its size", "program": "VASP 6.6.1, with our DFT code for the band gap and the permittivities, and pydefect 0.10.1 for the correction", "known_error": "This sort of defect wasn't checked systematically, but donors' levels deeper than 0.1 eV were 0.3 eV from measured ones on average, and anion vacancies' 0.5 eV."}, "notes": ["Charges from +4 to −2 were calculated, in a supercell of 64 atoms whose images lie 11.3 Å apart. There, at one mean-value k-point, away from Γ, VASP relaxed 29 defect structures with PBEsol, and then, with r²SCAN, the best at each charge that the defect held. A relaxation stops, often at its first step in the second functional, once it is predicted to gain under 4 meV more in the first or 8 meV in the second, and that gain is counted. One that runs out of steps may have up to 50 meV left. The size correction (after Kumagai and Oba) uses a static permittivity of 18 to 20 by axis, from our DFT code's perturbation theory with r²SCAN. That functional gives this crystal a direct gap of only 0.29 eV, so the permittivity is a rough one, from a coarse k-mesh that avoids the points of high symmetry.", "This method can miss carriers that trap themselves on low-spin Co in its oxides, so it may miss one on Pd here, and a shallow level may in truth be deep.", "Only its likeliest places were calculated, so a lower one may have been missed. Only the nearest neighbours are listed, so longer bonds may be left out.", "A shallow level's depth isn't the hybrid's own, since the model takes its mass and permittivity from the study in r²SCAN."], "caution": "Some of these results are doubtful; see the notes after them.", "structure": {"cell": {"a": 6.474, "c": 6.636}, "sites": [["Pd", "2c", 0, 0.5, 0], ["Pd", "2e", 0, 0, 0.25], ["Pd", "4j", 0.4681, 0.2573, 0], ["S", "8k", 0.193, 0.3079, 0.2287]], "relaxed_in": "r²SCAN", "starting_structure": "a measured one from the Crystallography Open Database"}, "values": {"host_band_gap_eV": 0.85, "stable_charges": [2, 1, 0], "transition_levels": [{"charges": "+2/+1", "above_valence_band_eV": 0.79, "below_conduction_band_eV": 0.07, "kind": "shallow donor"}, {"charges": "+1/0", "above_valence_band_eV": 0.83, "below_conduction_band_eV": 0.02, "kind": "shallow donor"}]}, "ground_state": {"method": "r²SCAN", "program": "our DFT code", "energy_above_hull_meV_per_atom": 0, "magnetic_order": "none"}, "notes_on_the_results": {"notes": ["VASP then ran HSE06 on four of the defect's structures and on the perfect cell, with the atoms held. Those are the states that were stable in r²SCAN or might become so, and the hybrid hasn't tested any other charge. The valence-band top is the perfect cell's highest level, moved by r²SCAN's step from its k-point to the true top, and the gap of 0.9 eV is HSE06's by our DFT code.", "As the Fermi level rises through the gap, the defect's charge goes from +2 to +1, then 0. (+2/+1) is shallow: no deeper state of its electron was found, and a hydrogen-like model with a calculated band mass of 0.41 free-electron masses binds it by roughly 0.065 eV. (+1/0) is shallow: no deeper state of its electron was found, and a hydrogen-like model with a calculated band mass of 0.41 free-electron masses binds it by roughly 0.016 eV. No negative state was found to be stable in the gap.", "Counting from the valence-band top, the study from r²SCAN's energies, in the same gap, has (+2/+1) shallow, about 0.065 eV from the conduction-band bottom by a hydrogen-like model; (+1/0) shallow, about 0.016 eV from the conduction-band bottom by a hydrogen-like model.", "At a charge of +2, it has 2 Pd at 2.18 to 2.57 Å and 2 S at 2.19 Å, and one Pd atom has moved 1.4 Å away from it.", "At a charge of +2, HSE06 leaves a force of 1.1 eV/Å, net of any in the perfect cell, on an atom, so that state might gain up to some tenths of an eV by relaxing.", "The remaining notes are on the crystal's structure and ground state.", "In r²SCAN, a gap as narrow as this crystal's is often half the real one, or less."]}, "run_times": {"this_property": ["Our DFT code, r²SCAN single point (16 atoms, 36 k-points): 7 s on 4 vCPUs (Intel Xeon 6975P-C).", "Our DFT code, HSE06 single point with band energies (16 atoms, 54 k-points, bands at 4 k-points): 82 s on 16 vCPUs (AMD EPYC).", "Our DFT code, HSE06 single point (16 atoms, 54 k-points): 77 s on 16 vCPUs (Intel Xeon).", "Our DFT code, r²SCAN single point with band energies (16 atoms, 5×5×5 k-mesh, bands at 4 k-points): 16 s on 4 vCPUs (Intel Xeon Platinum 8488C).", "Our DFT code, r²SCAN DFPT permittivity and Born charges with their ground state (16 atoms, 32 k-points): 11 min on 4 vCPUs (Intel Xeon Platinum 8488C).", "Our DFT code, r²SCAN DFPT Γ-point phonons with their ground state (16 atoms, 32 k-points): 68 min on 4 vCPUs (Intel Xeon Platinum 8259CL).", "pydefect, finite-size charge corrections, 30 runs: 2 to 4 s each on 4 vCPUs, summing to 72 s.", "Its runs, timed or not, include those on the perfect crystal, and the semilocal search for the defect's structures."]}}